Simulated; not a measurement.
{"formula": "LaZrSb", "space_group": "I4/mmm", "property": "Bader charges", "method": {"name": "r²SCAN+rVV10, with Bader's analysis of the density", "program": "our DFT code", "known_error": "In our tests on over 100 crystals, our DFT code's and VASP's mean charges of an element differed by 0.01 e in the median, and by about 0.3 e at most, in perchlorates, where our DFT code's match a calculation with all the electrons."}, "notes": ["A Bader charge is not an oxidation state: in a salt it's usually smaller, and in an alloy it also counts how the atoms share the space.", "Our own script averages the atoms' charges, and gives any maximum of the density on a bond between two like atoms of a non-metal or metalloid to those atoms.", "Electrons between the atoms, as in an electride, count as an atom's unless the density has a maximum there.", "The values leave out spin–orbit coupling.", "The remaining notes are on the crystal's structure and ground state.", "r²SCAN+rVV10 can give a metal moments that are too large, or that the real one lacks, and can choose the wrong order."], "structure": {"cell": {"a": 4.366, "c": 17.593}, "sites": [["La", "4e", 0, 0, 0.1786], ["Zr", "4c", 0, 0.5, 0], ["Sb", "4e", 0, 0, 0.3786]], "relaxed_in": "r²SCAN+rVV10", "starting_structure": "a calculated one from the Alexandria database"}, "values": {"mean_charges_e": {"La": 1.17, "Zr": 0.63, "Sb": -1.8}, "mean_basin_volumes_Å3": {"La": 26.8, "Zr": 21.0, "Sb": 36.0}}, "ground_state": {"method": "r²SCAN+rVV10", "program": "our DFT code", "energy_above_hull_meV_per_atom": 51, "magnetic_order": "antiferromagnetic"}, "run_times": {"this_property": ["Our DFT code, r²SCAN+rVV10 single point with Bader charges (12 atoms, 256 k-points, spin-polarised): 24 s on 16 vCPUs (Intel Xeon)."]}}